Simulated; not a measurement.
{"formula": "RbLiMnTe2", "space_group": "I-4m2", "property": "Bader charges", "method": {"name": "r²SCAN+rVV10, with Bader's analysis of the density", "program": "our DFT code", "known_error": "In our tests on over 100 crystals, our DFT code's and VASP's mean charges of an element differed by 0.01 e in the median, and by about 0.3 e at most, in perchlorates, where our DFT code's match a calculation with all the electrons."}, "notes": ["A Bader charge is not an oxidation state: in a salt it's usually smaller, and in an alloy it also counts how the atoms share the space.", "Our own script averages the atoms' charges, and gives any maximum of the density on a bond between two like atoms of a non-metal or metalloid to those atoms.", "The values leave out spin–orbit coupling.", "The remaining notes are on the crystal's structure and ground state.", "Without a U, the gap in r²SCAN+rVV10 of a compound with moments on an open d shell can be several times too narrow.", "r²SCAN+rVV10 can choose the wrong magnetic order, or give one to a crystal that really has none."], "values": {"mean_charges_e": {"Rb": 0.81, "Li": 0.87, "Mn": 0.88, "Te": -1.28}, "mean_basin_volumes_Å3": {"Rb": 29.8, "Li": 3.7, "Mn": 17.0, "Te": 50.0}}, "structure": {"cell": {"a": 4.481, "c": 14.982}, "sites": [["Rb", "2a", 0, 0, 0], ["Li", "2c", 0, 0.5, 0.25], ["Mn", "2d", 0, 0.5, 0.75], ["Te", "4e", 0, 0, 0.3563]], "relaxed_in": "r²SCAN+rVV10", "starting_structure": "a calculated one, made by putting other elements into a structure from the Materials Project or the Crystallography Open Database and relaxing it with the learned potential PET-OMat"}, "ground_state": {"method": "r²SCAN+rVV10", "program": "our DFT code", "energy_above_hull_meV_per_atom": 0, "magnetic_order": "antiferromagnetic"}, "run_times": {"this_property": ["Our DFT code, r²SCAN+rVV10 single point with Bader charges (10 atoms, 144 k-points, spin-polarised): 27 s on 16 vCPUs (Intel Xeon)."]}}